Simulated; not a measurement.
{"formula": "ErPdBi", "space_group": "F-43m", "property": "the elastic constants, and the bulk, shear and Young's moduli, in a hybrid", "method": {"name": "small strains in a hybrid, starting from the crystal as relaxed in HSEsol", "program": "dft", "run_in": "HSEsol", "as_run": ["There are no reliable elastic constants in HSEsol. A cell loses over half of its gap, as it does where the electrons end in another state."], "in_general": "The crystal is strained slightly along each independent direction, in the hybrid that relaxed it and its own magnetic order. Each cell's atoms are relaxed on a coarse k-mesh, and r²SCAN's change of stress on a fine one corrects for that, except in a magnetic or correlated insulator, or where a strain nearly closes r²SCAN's gap. The moduli are Hill's means at 0 K. The DFT code relaxes the crystal and each strained cell's atoms, and gives the stresses. Our own scripts combine them and fit the constants.", "caveats": ["Our PAW files hold the 4f electrons of Er in the core, as those of a trivalent ion, so its 4f moments and levels are left out unless a method treats that shell by name."]}, "caution": "Some of these results are doubtful; see the notes after them.", "values": {"bulk_modulus_in_GPa": null, "shear_modulus_in_GPa": null, "Young's_modulus_in_GPa": null}, "structure": {"cell": {"a": 6.558}, "sites": [["Er", "4a", 0, 0, 0], ["Pd", "4c", 0.25, 0.25, 0.25], ["Bi", "4b", 0.5, 0.5, 0.5]], "relaxed_in": "HSEsol", "starting_structure": "a calculated one from the Materials Project"}, "notes_on_the_results": {"notes": ["There are no reliable elastic constants in HSEsol. A cell loses over half of its gap, as it does where the electrons end in another state.", "A linear fit to the stresses all the same gives, in GPa, C₁₁ = 154, C₁₂ = 67.7, C₄₄ = 49.0 (atoms relaxed under strains of about 1%). Hill's mean of those gives a bulk modulus of 96.4 GPa and a shear modulus of 46.5 GPa. These numbers may be far off, and don't count as results."]}, "run_times": {"this_calculation": ["HSEsol relaxation in a fixed cell for the elastic constants, 3 runs (3 atoms, 5×5×5 k-mesh): from 8 s (1 step) to 71 s (4 steps) on 16 vCPUs, summing to 2.1 min."]}}